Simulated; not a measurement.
{"formula": "Y2CuGa", "space_group": "P2_1/m", "property": "relaxed structure and formation energy", "method": {"name": "r²SCAN", "program": "dft", "known_error": "On alloys and other crystals with few anions or none in our tests, it missed measured formation enthalpies by 0.05 eV per atom and volumes by 1.5% on average. Its competing phases and elements may have used any of our builds. Put on one zero, their energies agreed within 0.13 meV per atom in nine of ten, but about one magnetic run in fifty ended in another state."}, "notes": ["A learned potential took the relaxation's first steps, and DFT finished it. No distortion of lower symmetry was looked for, except any that an order of spins or orbitals brings, so the crystal may be unstable against one.", "The hull is built from a list of measured and predicted phases of these elements, in the same method. Most of those were relaxed by a learned potential and then loosely by DFT, which in a few left the potential's cell as it was.", "In our tests the cohesive energies of 22 transition metals missed by 0.4 eV per atom on average, and a compound carries its elements' errors in proportion.", "The states at the Fermi level are averaged over about 0.1 eV.", "A label such as Y1 counts that element's sites, in the structure's order.", "The formation energy is relative to hcp Y (ferromagnetic in r²SCAN, unlike the real metal; the moments lower that metal by about 40 meV per Y atom), fcc Cu and α-Ga."], "caution": "Some of these results are doubtful; see the notes after them.", "structure": {"cell": {"a": 5.873, "b": 4.279, "c": 7.705, "beta": 109.53}, "sites": [["Y", "2e", 0.2161, 0.25, 0.4388], ["Y", "2e", 0.2187, 0.25, 0.918], ["Cu", "2e", 0.6275, 0.25, 0.2844], ["Ga", "2e", 0.6578, 0.25, 0.7884]], "relaxed_in": "r²SCAN", "before_relaxation": {"source": "a calculated one from the Alexandria database", "space_group": "P2_1/m", "cell": {"a": 5.893, "b": 4.291, "c": 7.743, "beta": 109.72}, "sites": [["Y", "2e", 0.2115, 0.25, 0.4371], ["Y", "2e", 0.2169, 0.25, 0.9171], ["Cu", "2e", 0.6301, 0.25, 0.2859], ["Ga", "2e", 0.6604, 0.25, 0.7884]]}}, "values": {"formation_energy_eV_per_atom": -0.475, "energy_above_hull_meV_per_atom": 29, "cohesive_energy_eV_per_atom": 4.22, "band_gap_eV": 0.0, "states_at_fermi_level_per_eV_per_atom": 0.57, "unenhanced_sommerfeld_coefficient_mJ_per_K2_per_mol_of_atoms": 1.35, "density_g_per_cm3": 5.66, "volume_Å3_per_atom": 22.81, "magnetic_order": "ferromagnetic", "kind_of_order_is_decided_in_this_method": false, "net_moment_μB_per_formula_unit": 0.14, "dimensions_of_bonding": 3, "is_polar": false, "nearest_neighbours_Å": {"Cu–Ga": 2.66, "Y–Cu": 2.94}, "neighbours": {"Y1": "4 Cu (2 at 2.94, 1 at 3.03 and 1 at 3.26 Å), 3 Ga (2 at 3.01 and 1 at 3.05 Å) and 7 Y at 3.68 to 3.81 Å", "Y2": "3 Cu (2 at 2.96 and 1 at 3.03 Å), 4 Ga (2 at 3.02, 1 at 3.06 and 1 at 3.11 Å) and 7 Y at 3.69 to 3.87 Å", "Cu": "2 Ga at 2.66 Å (107° apart) and 7 Y at 2.94 to 3.26 Å", "Ga": "2 Cu at 2.66 Å (107° apart) and 7 Y at 3.01 to 3.11 Å"}, "lowest_mixture_of_other_formulas": [{"formula": "YCu", "space_group": "Pnma", "share_of_atoms": 0.5, "formation_energy_eV_per_atom": -0.242, "structure_is_from": "the Materials Project"}, {"formula": "YGa", "space_group": "Cmcm", "share_of_atoms": 0.5, "formation_energy_eV_per_atom": -0.764, "structure_is_from": "the Materials Project"}], "energy_above_that_mixture_meV_per_atom": 29}, "notes_on_the_results": {"notes": ["Its moments are too faint for the states to be ranked, so the kind of order isn't decided.", "Another structure of this formula, one built by analogy with a form of Pm₂CuGa, in space group Fm-3m, lies 15 meV per atom above the crystal.", "DFT often gives a metal weak moments that the real one lacks, so this one's may not be real."]}, "run_times": {"relaxation_and_ground_state": ["The learned potential PET-MAD, first guess at the structure, which DFT may not use (8 atoms): 15 s on 4 vCPUs (AMD EPYC).", "r²SCAN single point, 9 runs (8 atoms): from 19 s (200 k-points, light settings) to 75 s (200 k-points, spin-polarised, light settings) on 4 vCPUs (Intel Xeon), summing to 7.6 min.", "r²SCAN single point, 3 runs (spin-polarised): from 20 s (16 atoms, 100 k-points, light settings) to 25 s (8 atoms, 490 k-points) on 16 vCPUs (AMD EPYC), summing to 69 s.", "r²SCAN relaxation (8 atoms, 210 k-points, spin-polarised, 7 steps): 45 s on 16 vCPUs (AMD EPYC).", "r²SCAN single point with band energies (8 atoms, 490 k-points, bands at 327 k-points, spin-polarised): 27 s on 16 vCPUs (AMD EPYC).", "Together these used 69 vCPU-minutes."]}}